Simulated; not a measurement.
{"subject": "A step of wet etching: the Ge–S bond of GeH₂(OH)–SGeH₃, attacked in water by H₃PO₄, with 3 further water molecules", "context": "The cluster is a free molecule that stands for one site of GeS₂, with no lattice to hold it. The etchant is met in hot phosphoric acid. Clusters and etchants are crossed systematically, so this needn't be a workable etch, and one step's rate isn't a film's etch rate.", "cluster_smiles": "[OH][GeH2:1][S:2][GeH3]", "etchant_smiles": "[OH:3]P(O)(O)=O", "numbered_atoms": "1 is the centre, 2 leaves it, and 3 or an atom like it attacks. Protons on N, O, S and halogens are free to move, so the names are of the starting forms.", "total_charge": 0, "method": {"search": "A learned potential (OrbMol-v2), with a correction for the solvent that we fitted to DFT, searched at random for the complexes, intermediates and saddles, with protons passing directly or by way of the other molecules. It kept only paths on which the named etchant breaks the named bond, though a water may bind the centre too, and which leave the cluster's other bonds whole. So an attack by another of the molecules, on another bond or on a capping group may be faster. Most of that search ran on a quicker network that we taught to copy the potential, which then refined the lowest. All structures are closed shells, so no path by way of radicals, or of the solid's own electrons and holes, was searched.", "structures_and_vibrations": "B3LYP-D4 in PySCF, in a C-PCM continuum of water with SMD's radii (but at least 2 Å for metals), then converged the lowest candidates, followed each saddle downhill to both its ends by relaxations in short steps, and gave the vibrations, by differences of its forces. Its basis is def2-SVP on H to F, and def2-TZVP on heavier atoms without the main groups' f functions, with diffuse functions on N, chalcogens and halogens. Every structure, vibration and energy here is from DFT or beyond. ", "energies": "Final energies are single points by PySCF, in the def2-TZVPD basis with density fitting, in SMD's continuum of water at 25 °C, with SMD18's radii for Br and I and at least 2 Å for each metal. Elements past Kr have def2's scalar-relativistic core potentials, and there is no other relativity, no spin–orbit coupling and no counterpoise correction. The second continuum is C-PCM, with 1.2 times the van der Waals radii (1.32 Å for H, and at least 2.4 Å for metals) and no surface tensions. The values in a vacuum are on the same structures. There most ions with two or more negative charges don't bind their last electrons, which only the basis holds in. CCSD(T) is a composite estimate of its basis limit in a vacuum, with ωB97M-V's solvation energy added: Hartree–Fock in quadruple zeta, MP2's correlation extrapolated from triple and quadruple zeta (both by PySCF), and Psi4's DLPNO-CCSD(T) less its local MP2 in triple zeta, with its normal cut-offs, but for a tight one on pairs and looser ones on triples. The bases are jun-cc-pV(n+d)Z for H, B to F and Al to Cl, cc-pwCVnZ for the d block, and aug-cc-pwCVnZ less its highest diffuse shell for the heavier p block, with core potentials from Cu on. The d block's outer cores and the heavier p block's d shells are correlated, and other cores are frozen. On 14 small reactions of ours, the local approximation was 0.014 eV (0.6% of their mean size) from canonical CCSD(T) on average, and at most 0.04 eV (3%), and bound every complex a little too weakly.", "charges_and_bond_orders": "Charges, Wiberg's bond orders (both in intrinsic atomic orbitals) and frontier levels are ωB97M-V's in SMD. Atoms are numbered by their lines in that point's own structure, and angles are in degrees.", "free_energies": "A free energy adds to each method's energy the zero-point and thermal terms of a rigid rotor and harmonic oscillator, with Grimme's free-rotor entropy for soft modes, at 1 mol/L. Each state is the lowest arrangement that was found for it, with no symmetry number or entropy of conformers, so values are for one bond. Changes of conformer and of hydrogen bonds, the moves of protons away from an intermediate's centre or within the reactants' and products' complexes, and a metal's uptake of water are all taken to be fast.", "barriers_and_rates": "The barrier is the largest rise in free energy along the path, from the separate reactants, their complex, or any intermediate that is reached before that rise's top. B3LYP-D4, with estimated thermal terms, judges which minima off the path are so reached. But where such a minimum seemed deep enough to raise the barrier, and its way in lay within about 30 kJ/mol of that top, ωB97M-V at 25 °C settles it for all methods. Every method's barrier is along the path that is lowest by ωB97M-V, which needn't be its own lowest. Rates are Eyring's, with no tunnelling or recrossing. The continuum is that of pure water at 25 °C at every temperature, which is a rough stand-in for a hot or concentrated bath, and its own entropy is counted in the energy. Bringing molecules together costs a gas's entropy here, so a barrier from the separate reactants probably grows too fast with temperature, by roughly 15 kJ/mol in 100 K, and these rates give no reliable activation energy."}, "known_errors": "These calculations missed their check against measurements, in every method. On 31 measured rates of molecules in water, ωB97M-V's barriers are 13 kJ/mol (17%) off on average, which is over a hundredfold in rate. It orders 49 of 53 clearly different pairs of molecules' rates rightly, but its differences are about as far off as the measured ones are large. Against 19 etch rates of Si, Ge and their compounds, each taken as one site's barrier, it's 27 kJ/mol (30%) off, and orders only 16 of 21 clear pairs rightly, so it doesn't predict selectivities. Its 22 activation energies are 30 kJ/mol (51%) too low on average. No molecule tested an oxidation, fluoride's attack on Si, or any bond of Si or Ge but Si–O, and nothing tested HfO₂, ZrO₂, a low-k film or any III–V compound but AlN. In our own tests, three new searches in place of the one, with an earlier and less thorough way of following them up, moved 102 barriers by 4 kJ/mol (6%) on average, 13 of them by over 10, and by at most 26. Converging and vibrating the structures again in a triple-zeta basis on every atom moved 21 smaller cases' barriers by 1.2 kJ/mol (1.4%) on average, and by at most 4. The forces leave out the grid's response. Adding it, on a finer grid, moved 34 structures' free energies by 0.3 kJ/mol on average (0.4% of a typical barrier), and by at most 3.", "separate_reactants": {"about": "The zero of every level is the cluster alone at 1 mol/L, and the etchant together with its waters at 1 mol/L, each in the continuum.", "cluster": {"centre": "Ge2", "centre's_charge": 0.9, "centre's_neighbours": [{"atoms": "Ge2–S3", "group": "S(Ge), which leaves", "length_ang": 2.24, "bond_order": 0.96, "charge": -0.49, "hydrogen_bonds_accepted": 0}, {"atoms": "Ge2–O1", "group": "OH", "length_ang": 1.819, "bond_order": 0.74, "charge": -0.89, "hydrogen_bonds_accepted": 0, "angle_from_the_leaving_atom": 110}, {"atoms": "Ge2–H6", "group": "H", "length_ang": 1.531, "bond_order": 0.92, "charge": -0.09, "angle_from_the_leaving_atom": 111}, {"atoms": "Ge2–H7", "group": "H", "length_ang": 1.535, "bond_order": 0.92, "charge": -0.09, "angle_from_the_leaving_atom": 106}], "highest_filled_eV": -9.343, "lowest_empty_eV": 0.879}, "etchant_with_its_waters": {"molecules": "H₃PO₄ + 3 H₂O", "highest_filled_eV": -11.023, "imaginary_modes_counted_as_real_per_cm": ["14i"]}}, "mechanism": "direct: no adduct of the new group was found to lie on the path", "lowest_path_found": [{"point": "the reactants' complex", "molecules": "H₃PO₄ + Ge₂H₆SO + 3 H₂O", "free_energy_at_25_C_kJ_per_mol": {"ωB97M-V": 19.5, "PBE0-D3(BJ)": 11.8, "r²SCAN-D4": 14.1, "LC-ωPBE-D3(BJ)": 17.5, "ωB97M-V in C-PCM": 25.7}, "energy_without_thermal_terms_by_ωB97M-V_kJ_per_mol": -45.4, "centre": "Ge2", "centre's_charge": 0.89, "centre's_neighbours": [{"atoms": "Ge2–S3", "group": "S(Ge), which leaves", "length_ang": 2.228, "bond_order": 1.0, "charge": -0.47, "hydrogen_bonds_accepted": 0}, {"atoms": "Ge2–O1", "group": "OH", "length_ang": 1.846, "bond_order": 0.67, "charge": -0.79, "hydrogen_bonds_accepted": 2, "angle_from_the_leaving_atom": 109}, {"atoms": "Ge2–H14", "group": "H", "length_ang": 1.527, "bond_order": 0.93, "charge": -0.08, "angle_from_the_leaving_atom": 113}, {"atoms": "Ge2–H15", "group": "H", "length_ang": 1.531, "bond_order": 0.93, "charge": -0.07, "angle_from_the_leaving_atom": 108}]}, {"point": "saddle 1", "what": "Between the two ends of its descents, Ge2–O9 forms, Ge2–S3 breaks, H22 moves from O10 to O12 and H27 moves from O12 to S3.", "unstable_mode_per_cm": "987i", "that_mode_mostly_changes": ["O12–H27", "S3–H27"], "free_energy_at_25_C_kJ_per_mol": {"ωB97M-V": 86.2, "PBE0-D3(BJ)": 76.6, "r²SCAN-D4": 68.9, "LC-ωPBE-D3(BJ)": 85.2, "ωB97M-V in C-PCM": 82.5}, "energy_without_thermal_terms_by_ωB97M-V_kJ_per_mol": 31.6, "centre": "Ge2", "centre's_charge": 1.07, "centre's_neighbours": [{"atoms": "Ge2–S3", "group": "SH(Ge), which leaves", "length_ang": 2.769, "bond_order": 0.34, "charge": -0.53, "hydrogen_bonds_accepted": 0}, {"atoms": "Ge2–O1", "group": "OH", "length_ang": 1.819, "bond_order": 0.72, "charge": -0.82, "hydrogen_bonds_accepted": 1, "angle_from_the_leaving_atom": 89}, {"atoms": "Ge2–O9", "group": "O(P)", "length_ang": 1.931, "bond_order": 0.5, "charge": -0.97, "hydrogen_bonds_accepted": 0, "angle_from_the_leaving_atom": 173}, {"atoms": "Ge2–H14", "group": "H", "length_ang": 1.521, "bond_order": 0.91, "charge": -0.08, "angle_from_the_leaving_atom": 90}, {"atoms": "Ge2–H15", "group": "H", "length_ang": 1.521, "bond_order": 0.9, "charge": -0.1, "angle_from_the_leaving_atom": 77}], "other_changing_bonds": [{"atoms": "S3–H27", "length_ang": 1.628, "bond_order": 0.53}, {"atoms": "O10–H22", "length_ang": 1.581, "bond_order": 0.17}, {"atoms": "O12–H22", "length_ang": 1.023, "bond_order": 0.67}, {"atoms": "O12–H27", "length_ang": 1.247, "bond_order": 0.39}], "other_imaginary_modes_counted_as_real_per_cm": ["11i"]}, {"point": "the products' complex", "molecules": "GeH₅PO₅ + GeH₄S + 3 H₂O", "free_energy_at_25_C_kJ_per_mol": {"ωB97M-V": 33.4, "PBE0-D3(BJ)": 36.0, "r²SCAN-D4": 32.2, "LC-ωPBE-D3(BJ)": 32.1, "ωB97M-V in C-PCM": 32.6}, "energy_without_thermal_terms_by_ωB97M-V_kJ_per_mol": -25.1, "centre": "Ge2", "centre's_charge": 1.19, "centre's_neighbours": [{"atoms": "Ge2–S3", "group": "SH(Ge), which leaves", "length_ang": 4.161, "bond_order": 0, "charge": -0.35, "hydrogen_bonds_accepted": 1}, {"atoms": "Ge2–O1", "group": "OH", "length_ang": 1.8, "bond_order": 0.77, "charge": -0.84, "hydrogen_bonds_accepted": 1}, {"atoms": "Ge2–O9", "group": "O(P)", "length_ang": 1.839, "bond_order": 0.64, "charge": -0.95, "hydrogen_bonds_accepted": 0}, {"atoms": "Ge2–H14", "group": "H", "length_ang": 1.525, "bond_order": 0.92, "charge": -0.09}, {"atoms": "Ge2–H15", "group": "H", "length_ang": 1.52, "bond_order": 0.94, "charge": -0.07}]}], "barrier": {"at_25_C_kJ_per_mol": {"ωB97M-V": 86.2, "PBE0-D3(BJ)": 76.6, "r²SCAN-D4": 68.9, "LC-ωPBE-D3(BJ)": 85.2, "ωB97M-V in C-PCM": 82.5}, "range_over_the_methods_kJ_per_mol": 17.3, "that_range_as_percent_of_ωB97M-V's_barrier": 20, "by_ωB97M-V_it_runs": "from the separate reactants to saddle 1", "its_parts_by_ωB97M-V_kJ_per_mol": {"energy_in_a_vacuum": -50.9, "the_continuum": 82.5, "zero_point_energy": -3.3, "thermal_enthalpy": -2.4, "minus_T_times_entropy": 60.4}, "the_same_rise_by_the_structures'_B3LYP-D4_kJ_per_mol": 83.7}, "rates": [{"celsius": 25, "barrier_by_ωB97M-V_kJ_per_mol": 86.2, "log10_of_the_rate_per_second_with_1_mol_per_L_of_etchant": {"ωB97M-V": -2.3, "PBE0-D3(BJ)": -0.6, "r²SCAN-D4": 0.7, "LC-ωPBE-D3(BJ)": -2.1, "ωB97M-V in C-PCM": -1.7}, "log10_of_the_dilute_rate_constant_from_the_separate_reactants_by_ωB97M-V_L_per_mol_s": -2.3}, {"celsius": 80, "barrier_by_ωB97M-V_kJ_per_mol": 97.5, "log10_of_the_rate_per_second_with_1_mol_per_L_of_etchant": {"ωB97M-V": -1.6, "PBE0-D3(BJ)": -0.1, "r²SCAN-D4": 1.0, "LC-ωPBE-D3(BJ)": -1.4, "ωB97M-V in C-PCM": -1.0}}, {"celsius": 160, "barrier_by_ωB97M-V_kJ_per_mol": 113.9, "log10_of_the_rate_per_second_with_1_mol_per_L_of_etchant": {"ωB97M-V": -0.8, "PBE0-D3(BJ)": 0.4, "r²SCAN-D4": 1.3, "LC-ωPBE-D3(BJ)": -0.7, "ωB97M-V in C-PCM": -0.3}}], "net_reaction": {"about": "That bond's reaction with the neutral reagent, between separate molecules in the continuum with no explicit water, each at 1 mol/L but for water, which is pure. Against eight measured equilibria, ωB97M-V's net reactions are 28 kJ/mol (109%) too favourable for the four in which HF replaces a borate's OH, and 6 (47%) off on average for the rest.", "smiles": "O=P(O)(O)O + [OH][GeH2][S][GeH3] >> O=P(O)(O)[O][GeH2][OH] + [SH][GeH3]", "free_energy_at_25_C_kJ_per_mol": {"ωB97M-V": 0.7, "PBE0-D3(BJ)": 8.9, "r²SCAN-D4": 4.1, "LC-ωPBE-D3(BJ)": 2.7, "CCSD(T)": 3.7, "ωB97M-V in C-PCM": 3.2}, "energy_without_thermal_terms_by_ωB97M-V_kJ_per_mol": 0.9}, "other_saddles_or_held_points": {"about": "These are the structures' own B3LYP-D4 energies, with no thermal terms, above the reactants' complex. None is on the paths above.", "list": [{"between": ["the reactants' complex", "an adduct"], "is_a_saddle": true, "energy_kJ_per_mol": 34.0, "changing_bonds_ang": ["O–H 1.20", "Ge–O 2.67", "O–H 1.22"]}, {"between": ["the products' complex", "a side reaction's product"], "is_a_saddle": true, "energy_kJ_per_mol": 79.1, "changing_bonds_ang": ["Ge–S 2.84", "S–H 2.00", "O–H 1.24", "O–H 1.04", "O–H 1.18", "O–H 1.03", "O–H 1.50"]}]}, "starts_in_the_search": 10748, "series": ["GeH₂(OH) bound to a chalcogen, in which what changes is the group that leaves", "GeH₂(OH)–SGeH₃ with each etchant"], "structures_ang": {"the separate cluster": ["O 0.272 1.659 -1.453", "Ge -0.285 -0.071 -1.526", "S -1.399 -0.600 0.344", "Ge 0.287 -0.546 1.859", "H -0.475 2.279 -1.447", "H 1.030 -0.848 -1.632", "H -1.279 -0.241 -2.683", "H 1.460 -1.374 1.311", "H 0.705 0.913 2.102", "H -0.317 -1.172 3.124"], "the reactants' complex": ["O 0.283 0.926 2.249", "Ge -1.483 1.389 1.977", "S -1.556 3.314 0.858", "Ge -1.278 2.609 -1.283", "O 2.035 -2.270 1.114", "P 1.468 -1.482 -0.118", "O 1.614 0.062 0.163", "O -0.065 -1.825 -0.115", "O 2.190 -1.830 -1.368", "O 0.994 -0.813 -3.631", "O -1.326 -1.210 -2.273", "O 0.935 -1.528 3.334", "H 0.776 1.600 2.746", "H -2.007 0.210 1.160", "H -2.097 1.627 3.359", "H -1.422 3.896 -2.109", "H -2.397 1.604 -1.600", "H 0.108 1.975 -1.443", "H 1.607 -2.037 2.012", "H 1.108 0.419 0.959", "H -0.593 -1.547 -0.949", "H 1.517 -1.148 -2.863", "H 1.252 0.116 -3.724", "H -1.846 -0.396 -2.185", "H -0.562 -0.978 -2.864", "H 0.608 -0.641 3.047", "H 0.139 -2.039 3.548"], "saddle 1": ["O 0.675 -1.030 -0.222", "Ge -0.740 -0.594 -1.278", "S 0.934 1.023 -2.780", "Ge 3.037 0.243 -2.823", "O -1.992 -1.612 2.432", "P -2.694 -0.998 1.157", "O -2.860 0.479 1.220", "O -4.130 -1.677 1.173", "O -1.944 -1.523 -0.088", "O -0.418 1.801 1.577", "O 0.479 -0.746 2.428", "O 1.046 2.635 -0.404", "H 1.525 -0.734 -0.584", "H -0.914 -1.518 -2.475", "H -1.373 0.779 -1.123", "H 4.007 1.419 -3.038", "H 3.349 -0.445 -1.476", "H 3.147 -0.774 -3.971", "H -1.024 -1.334 2.526", "H 0.031 1.054 2.025", "H -4.136 -2.646 1.089", "H 0.454 2.260 0.341", "H -1.310 1.435 1.371", "H 1.185 -1.166 2.940", "H 0.675 -0.915 1.467", "H 1.953 2.655 -0.054", "H 1.042 1.927 -1.431"], "the products' complex": ["O -1.117 -1.272 1.850", "Ge -1.119 0.508 2.118", "S -2.169 -1.802 -1.181", "Ge -0.231 -2.657 -2.028", "O 2.185 2.118 0.028", "P 1.456 0.873 0.391", "O 0.515 0.318 -0.739", "O 2.455 -0.292 0.691", "O 0.571 1.079 1.671", "O -1.165 2.049 -1.641", "O 0.558 4.058 -1.035", "O 1.408 -2.306 1.903", "H -1.439 -1.498 0.946", "H -2.093 1.187 1.160", "H -1.180 0.754 3.617", "H -0.614 -3.977 -2.714", "H 0.761 -2.880 -0.881", "H 0.269 -1.615 -3.033", "H 1.222 3.426 -0.664", "H -0.175 0.979 -1.104", "H 2.068 -1.108 1.176", "H -1.927 2.102 -1.042", "H -0.638 2.873 -1.470", "H -2.761 -3.000 -0.992", "H 0.990 4.459 -1.804", "H 1.708 -2.364 2.824", "H 0.464 -2.011 1.953"]}, "run_times": ["search by a learned potential (OrbMol-v2) plus a model of solvation (27 atoms): 1,026 s on 32 vCPUs (Intel Xeon).", "convergence of saddles, with the descents to their ends, by B3LYP-D4 in C-PCM water, in PySCF, 9 runs (27 atoms): 103 to 1,970 s each on 16 vCPUs (AMD EPYC, Intel Xeon).", "relaxation of the lowest candidates by B3LYP-D4 in C-PCM water, in PySCF, 2 runs (27 atoms): 699 to 914 s each on 16 vCPUs (AMD EPYC, Intel Xeon).", "vibrations by B3LYP-D4 in C-PCM water, in PySCF, 3 runs (27 atoms): 817 to 889 s each on 32 vCPUs (AMD EPYC, Intel Xeon).", "def2-TZVPD single points in PySCF, in four functionals in SMD water, and in ωB97M-V also in C-PCM and a vacuum, 4 runs (27 atoms): 645 to 949 s each on 8 vCPUs (AMD EPYC, Intel Xeon).", "search by a learned potential (OrbMol-v2) plus a model of solvation, 3 runs (6 to 10 atoms): 26 to 261 s each on 4 vCPUs (AMD EPYC).", "relaxation of the lowest candidates by B3LYP-D4 in C-PCM water, in PySCF, 5 runs (6 to 17 atoms): 19 to 276 s each on 4 vCPUs (AMD EPYC).", "vibrations by B3LYP-D4 in C-PCM water, in PySCF, 3 runs (6 to 10 atoms): 30 to 218 s each on 4 vCPUs (AMD EPYC).", "search by a learned potential (OrbMol-v2) plus a model of solvation, 2 runs (12 to 17 atoms): 88 to 428 s each on 16 vCPUs (AMD EPYC, Intel Xeon).", "vibrations by B3LYP-D4 in C-PCM water, in PySCF, 2 runs (12 to 17 atoms): 106 to 212 s each on 16 vCPUs (AMD EPYC).", "def2-TZVPD single points in PySCF, in four functionals in SMD water, and in ωB97M-V also in C-PCM and a vacuum, 5 runs (6 to 17 atoms): 37 to 200 s each on 4 vCPUs (AMD EPYC)."]}